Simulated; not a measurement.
{"formula": "Na2Sb(SO4)F3", "space_group": "Cmce", "property": "band gap under pressure", "method": {"name": "r²SCAN, from cells of slightly less and more volume with the shape and atoms relaxed, at 0 K", "program": "dft", "known_error": "In our tests of r²SCAN on nine mostly stiff crystals without moments, the gap's dE/d ln V was on average 1.0 eV from the measured one and its dE/dP 7 meV per GPa, though a soft crystal's error per GPa can be many times that."}, "notes": ["The slopes leave out spin–orbit coupling, which can change them.", "The remaining notes are on the crystal's structure and ground state.", "The gap in r²SCAN is typically 20 to 30% too narrow, by our tests."], "structure": {"cell": {"a": 15.024, "b": 7.131, "c": 11.086}, "sites": [["Na", "8d", 0.1175, 0, 0], ["Na", "8e", 0.25, 0.2194, 0.25], ["Sb", "8f", 0, 0.1102, 0.3358], ["S", "8d", 0.3166, 0, 0], ["O", "16g", 0.1249, 0.165, 0.4764], ["O", "16g", 0.2398, 0.0346, 0.6065], ["F", "8f", 0, 0.1212, 0.8825], ["F", "16g", 0.0925, 0.1904, 0.2192]], "relaxed_in": "r²SCAN", "starting_structure": "a measured one from the Crystallography Open Database"}, "values": {"gap_slope_with_pressure_meV_per_GPa": 44.0, "gap_slope_with_log_volume_eV": -1.59, "least_direct_gap_slope_with_log_volume_eV": -1.22, "hydrostatic_bulk_modulus_GPa": 36.1}, "ground_state": {"method": "r²SCAN", "program": "dft", "energy_above_hull_meV_per_atom": 0, "band_gap_eV": 5.09, "band_gap_with_spin_orbit_eV": 5.04, "magnetic_order": "none"}, "notes_on_the_results": {"notes": ["With 2% less and more volume (steps of 0.02 in ln V), and the shape and atoms relaxed, the pressure changes by +0.77 and −0.67 GPa, which is a bulk modulus of 36.1 GPa. Each 1% of volume changes a by 0.25%, b by 0.28% and c by 0.47%.", "The r²SCAN gap changes by +32 meV when squeezed and by −32 meV when stretched, so dE/d ln V is −1.59 eV and dE/dP is 44.0 meV per GPa.", "The least direct gap changes by +24 meV when squeezed and by −25 meV when stretched, so its dE/d ln V is −1.22 eV and its dE/dP is 33.8 meV per GPa."]}, "run_times": {"this_property": ["r²SCAN relaxation in a fixed cell, 6 runs (44 atoms, 72 k-points): from 16 s (1 step) to 2.1 min (6 steps) on 16 vCPUs, summing to 5.6 min.", "r²SCAN single point with band energies, 3 runs (44 atoms, bands at 49 k-points): from 17 s (24 k-points) to 54 s (16 k-points) on 16 vCPUs, summing to 2.0 min.", "Together these used 2.0 vCPU-hours."]}}